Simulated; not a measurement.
{"formula": "GdRh2Si2", "space_group": "I4/mmm", "property": "sound speeds, the Debye temperature, and rough estimates of the thermal conductivity", "method": {"name": "Christoffel's equation for sound, starting from the crystal as relaxed in LAK", "program": "VASP 6.6.1", "run_in": "LAK", "by_quantity": ["Debye temperature, longitudinal speed of sound, transverse speed of sound: LAK, from the elastic constants"], "in_general": "The elastic constants, from strained cells in the ground state's own method, give the speeds and the Debye temperature. Cahill's model gives the conductivity of a glass, and Slack's formula a rough one for the crystal, with no scattering calculated and the anharmonicity guessed from Poisson's ratio. In our test on 51 measured crystals, with r²SCAN's elastic constants, Slack's was typically off by a factor of 2.6, either way. The ground state's own program gives the stresses. Our own scripts fit the elastic constants to them, and apply the published formulas."}, "values": {"longitudinal_sound_speed_of_a_polycrystal_in_km/s": 5.88, "shear_sound_speed_of_a_polycrystal_in_km/s": 3.44, "Debye_mean_of_the_sound_speeds_in_km/s": 3.8, "highest_sound_speed_in_any_direction_in_km/s": 6.29, "lowest_sound_speed_in_any_direction_in_km/s": 3.02, "acoustic_impedance_of_a_polycrystal_in_MRayl": 48.7, "Debye_temperature_from_the_elastic_constants_in_K": 442, "least_lattice_thermal_conductivity_at_300_K_by_Cahill's_model_in_W/(m_K)": 0.95, "lattice_thermal_conductivity_at_300_K_by_Slack's_formula_in_W/(m_K)": null}, "structure": {"cell": {"a": 4.088, "c": 10.07}, "sites": [["Gd", "2a", 0, 0, 0], ["Rh", "4d", 0, 0.5, 0.25], ["Si", "4e", 0, 0, 0.3773]], "relaxed_in": "LAK", "starting_structure": "a calculated one from the Materials Project"}, "notes_on_the_results": {"notes": ["Sound, from the elastic constants by VASP's LAK: in a polycrystal 5.88 km/s lengthwise and 3.44 in shear, from a bulk modulus of 156 GPa, a shear modulus of 98.0 GPa and a density of 8.27 g/cm³. Its acoustic impedance is 48.7 MRayl.", "The three waves' speeds in km/s are 5.70, 4.02 and 3.50 along a; 5.56, 3.50 and 3.50 along c. Over all directions they range from 3.02 to 6.29.", "Debye temperature: 442 K, from a mean speed of 3.80 km/s, which is over the single crystal's directions and weights the slowest waves most.", "Cahill's model gives 0.95 W/(m K) at 300 K for the conductivity that its lattice would have as a glass, which is roughly the least that it could have.", "In LAK it is a metal, whose electrons carry and scatter heat, so Slack's estimate is left out."]}, "run_times": {"this_calculation": ["The learned potential PET-OMat, finite-difference Hessian to precondition DFT's relaxation, 5 runs (10 atoms): 8 to 15 s each on 4 vCPUs (AMD EPYC), summing to 64 s.", "VASP, LAK relaxation in a fixed cell for the elastic constants, 5 runs (10 atoms, 1,176 k-points, spin-polarised): from 11 min (2 steps) to 2.3 h (3 steps) on 32 vCPUs, summing to 4.9 h.", "Together these used 158 vCPU-hours."]}}